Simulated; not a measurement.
{"formula": "Sr2BiGaO6", "space_group": "I4/m", "property": "lattice thermal conductivity", "of": {"temperature_K": 300}, "method": {"name": "harmonic phonons by finite displacements in r²SCAN", "program": "Our DFT code for the forces and phonopy 4.13 for the interpolation, with our own scripts for the force constants and sums", "known_error": "In our tests of r²SCAN, 11 of 136 crystals with a measured structure had an imaginary mode, and in 7 crystals whose lowest mode was at 20i to 73i cm⁻¹, VASP's lay within 9 cm⁻¹ of it."}, "notes": ["The vibrations are calculated without spin–orbit coupling, which can shift them with such heavy atoms."], "caution": "Some of these results are doubtful; see the notes after them.", "structure": {"cell": {"a": 5.623, "c": 8.225}, "sites": [["Sr", "4d", 0, 0.5, 0.25], ["Bi", "2a", 0, 0, 0], ["Ga", "2b", 0, 0, 0.5], ["O", "4e", 0, 0, 0.2544], ["O", "8h", 0.2058, 0.3096, 0]], "relaxed_in": "r²SCAN", "starting_structure": "a calculated one from the Alexandria database"}, "values": {"conductivity_W_per_m_K": null}, "ground_state": {"method": "r²SCAN", "program": "our DFT code", "energy_above_hull_meV_per_atom": 22, "magnetic_order": "none"}, "notes_on_the_results": {"notes": ["No conductivity was calculated, since the Boltzmann equation needs every phonon to be real.", "There are imaginary modes at 2 of the 4 wavevectors that were calculated. The lowest calculated mode is 56i cm⁻¹ at Γ. It has 90% of its kinetic energy on O and 10% on Sr. O moves furthest. So the crystal would distort at 0 K, unless zero-point motion prevents it. Heat can make such a structure stable, which harmonic phonons can't show.", "The remaining notes are on the crystal's structure and ground state.", "At its size, the gap in r²SCAN is typically 20 to 40% too narrow, by our tests, and can be under half the real one."]}, "run_times": {"this_property": ["Our DFT code, r²SCAN single point (10 atoms, 8×8×8 k-mesh): 15 s on 4 vCPUs (AMD EPYC).", "Our DFT code, r²SCAN single point, 46 runs: from 15 s (10 atoms, 8×8×8 k-mesh) to 44 s (20 atoms, 256 k-points) on 16 vCPUs (AMD EPYC), summing to 19 min.", "Our DFT code, r²SCAN DFPT permittivity and Born charges with their ground state (10 atoms, 6×6×6 k-mesh, further k-points of its own for the field's response): 34 s on 16 vCPUs (AMD EPYC).", "phonopy, phonon spectrum and thermal properties from given force constants (10 atoms): 4 s on 4 vCPUs (AMD EPYC).", "phonopy, phonon density of states from given force constants (10 atoms): 2 s on 4 vCPUs (AMD EPYC).", "Together these used 5.4 vCPU-hours."]}}